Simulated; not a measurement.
{"formula": "InAs", "space_group": "F-43m", "property": "a dopant's or impurity's charge states, levels and formation energy", "of": {"defect": "Ge on As's site"}, "series": ["Guests on As's site in InAs (F-43m)", "Ge on As's site in different crystals"], "results": {"r²SCAN+rVV10": {"method": {"name": "r²SCAN+rVV10 supercell at one k-point, searched from several starting structures in PBEsol, corrected for its size, and set against HSE06's band edges, with the energies of the states that are stable or nearly so from a larger supercell of 128 atoms at four k-points", "program": "VASP 6.6.1 for the supercells and the alignment of the band edges, and our DFT code for the host's permittivities, gap in HSE06 and competing phases, with our own scripts for the search, the relaxations and the size correction", "known_error": "As it's run here, 23 levels of single acceptors were 0.20 eV from measured ones on average, or 48% of their mean depth, and mostly too deep. It gave no value for 1 more, which may be the harder ones. For impurities of all sorts it missed our pass mark in Ge, since it lacked over a fifth of the levels and it often mistook the change from one guest to another: 29 levels were 24% of the gap off on average, and mostly too high. The tests of the method as it's run here weren't blind: the calculation, and our rules for which values count, were refined after results on those cases had been seen, though nothing was fitted to them. With earlier builds and no larger supercell, a blind test missed our pass mark on 15 acceptors, whose depths were 0.20 eV from measured ones on average (75% of the mean depth), and mostly too large. Formation energies were checked only for 8 interstitial 3d metals in Si, and were 0.43 eV (16%) from measured ones on average, and mostly too low.", "formation_energies": "They are VASP's, all raised by 0.01 eV, which is our DFT code's difference from it on single points at a charge of −1, each with its own elements. That is because VASP's PAW files here are lighter."}, "values": {"host_band_gap_in_HSE06_eV": 0.43, "stable_charges": [0, -1], "transition_levels": [{"charges": "0/-1", "above_valence_band_eV": 0.12, "below_conduction_band_eV": 0.31, "kind": "probably a shallow acceptor"}], "formation_energy_with_fermi_level_at_valence_band_top_eV": {"0": 0.93, "-1": 1.04}, "formation_energy_with_fermi_level_in_mid_gap_eV": 0.83, "growth_for_these_energies": {"favours_the_defect": "most", "chemical_potentials_from_elements_at_0_K_eV": {"Ge": 0.0, "As": -0.72}, "in_equilibrium_with": ["elemental Ge", "elemental In"]}, "unpaired_electrons": {"0": 1, "-1": 0}}, "bader_charges": {"method": "Bader's partition of r²SCAN+rVV10's density in our DFT code, on VASP's structures and spins, in units of e. They are usually much smaller than formal charges.", "by_the_cell's_charge": {"0": {"guest": -0.52, "atom_that_it_replaces": -0.84, "nearest_neighbours": [{"element": "In", "count": 4, "mean_charge": 0.72, "in_the_perfect_crystal": 0.84}]}, "−1": {"guest": -0.57, "atom_that_it_replaces": -0.84, "nearest_neighbours": [{"element": "In", "count": 4, "mean_charge": 0.72, "in_the_perfect_crystal": 0.84}]}}}, "second_code": {"method": "Our DFT code repeated the stable states in r²SCAN+rVV10 as single points on VASP's structures and spins, with its own PAW files and its own energies of the elements. It then searched each for a lower electronic state, with the spin free and the atoms held. The structures, the band edges, any change in a larger supercell and any hydrogen-like estimate are taken from the first calculation, so those aren't checked.", "levels_above_valence_band": {"(0/−1)": {"VASP_eV": 0.12, "dft_eV": 0.12, "difference_as_percent_of_the_gap": -0.2}}, "formation_energy_from_the_elements_in_mid_gap": {"VASP_eV": 1.55, "dft_eV": 1.55, "difference_as_percent": 0.5}, "search_by_charge": {"0": "It found no state more than 0.05 eV lower.", "−1": "It found no state more than 0.05 eV lower."}}}, "HSE06": {"method": {"name": "HSE06 supercell at one k-point, with the atoms relaxed from where r²SCAN+rVV10 left them after a search in PBEsol, and corrected for its size, with r²SCAN+rVV10's changes of energy in a larger supercell of 128 atoms at four k-points", "program": "Our DFT code, after the semilocal runs in VASP 6.6.1, with our own scripts for the search, the relaxations and the size correction", "known_error": "As it's run here, 22 levels of single acceptors were 0.12 eV from measured ones on average, or 29% of their mean depth. It gave no value for 2 more, which may be the harder ones. For impurities of all sorts it missed our pass mark in Ge, since it lacked over a fifth of the levels and it often mistook the change from one guest to another: 30 levels were 24% of the gap off on average, and mostly too high. The tests of the method as it's run here weren't blind: the calculation, and our rules for which values count, were refined after results on those cases had been seen, though nothing was fitted to them."}, "values": {"host_band_gap_eV": 0.43, "stable_charges": [0, -1], "transition_levels": [{"charges": "0/-1", "above_valence_band_eV": 0.18, "below_conduction_band_eV": 0.25, "doubt": "Its hole may be widely spread, which in so small a cell makes it too deep"}]}}, "DD-RSH-CAM": {"method": {"name": "DD-RSH-CAM supercell at one k-point, with the atoms relaxed from where r²SCAN+rVV10 left them after a search in PBEsol, and corrected for its size, with r²SCAN+rVV10's changes of energy in a larger supercell of 128 atoms at four k-points", "program": "Our DFT code, after the semilocal runs in VASP 6.6.1, with our own scripts for the search, the relaxations and the size correction", "known_error": "As it's run here, 20 levels of single acceptors were 0.53 eV from measured ones on average, or 122% of their mean depth, and mostly too deep. We count that as a miss. It gave no value for 4 more, which may be the harder ones. For impurities of all sorts it missed our pass mark in Ge, since it lacked over a fifth of the levels and it often mistook the change from one guest to another: 30 levels were 23% of the gap off on average, and mostly too high. The tests of the method as it's run here weren't blind: the calculation, and our rules for which values count, were refined after results on those cases had been seen, though nothing was fitted to them."}, "values": {"host_band_gap_eV": 0.53, "stable_charges": [0, -1], "further_charges_may_be_stable": true, "transition_levels": [{"charges": "0/-1", "above_valence_band_eV": 0.25, "below_conduction_band_eV": 0.29, "doubt": "Its hole may be widely spread, which in so small a cell makes it too deep"}]}}}, "agreement": "The functionals r²SCAN+rVV10, HSE06 and DD-RSH-CAM agree that this defect can turn negative (an acceptor level), and that it is stable at a charge of 0 and −1. A level counts here however deep it is, and needn't dope the crystal. Further charges may be stable in DD-RSH-CAM. The one level that can be compared is (0/−1): r²SCAN+rVV10, HSE06 and DD-RSH-CAM put it 28%, 42% and 47% of the way up their gaps, and differ by 19% of the gap. These results aren't independent: the hybrids start from r²SCAN+rVV10's structures and spins, or from each other's, and try no other charge, and r²SCAN+rVV10 takes HSE06's band edges.", "formation_energy_from_the_elements_in_mid_gap": {"about": "The guest comes from its element at 0 K, and any atom that it replaces returns to its own, so no compound limits their chemical potentials. The Fermi level is in the middle of HSE06's gap, and each method has its own lowest charge there. The elements have r²SCAN's structures and magnetic orders in each method, but for weak moments and moves worth under 0.05 eV, and any change that r²SCAN found in a larger supercell is added in each. Unless it's noted otherwise, the r²SCAN and rev-vdW-DF2 values are VASP's, shifted by our DFT code's difference from it on single points in r²SCAN. The HSE06 value comes from the same code and supercells as its levels, with no dispersion forces. The rev-vdW-DF2 value comes from single points in VASP on r²SCAN's structures and spins, at each charge within 0.5 eV of the lowest in r²SCAN. HSE06's and rev-vdW-DF2's formation energies haven't been checked against measurements.", "r²SCAN+rVV10": {"program": "VASP, shifted towards our DFT code", "charge": -1, "energy_eV": 1.55}, "HSE06": {"program": "our DFT code", "charge": -1, "energy_eV": 1.62, "by_charge_with_fermi_level_at_valence_band_top_eV": {"0": 1.65, "−1": 1.83}}, "rev-vdW-DF2": {"program": "VASP, shifted towards our DFT code", "charge": -1, "energy_eV": 1.36}, "agreement": {"on_the_sign": "they agree", "spread_eV": 0.26, "spread_as_percent_of_the_mean_size": 17}}, "explaining_quantities": {"about": "These are for the first supercell, and the charges that came out stable, except those whose energy is only an estimate. Each functional relaxes from the last one's structure, and stops once it's predicted to gain under 8 meV more (16 in r²SCAN, after its first step), so distances may be a few hundredths of an Å off its own minimum, or still the last one's. One k-point can split bonds that should be equal, by as much as 6% for a soft centre in a narrow gap, and so a splitting of that size doesn't show a real distortion. A guest's move off its site may be false too. Orbitals are Kohn–Sham ones at the supercell's one k-point, which misses the band edges, and count from that functional's own valence-band top with no correction for the cell's charge, so they aren't transition levels. The nearest atoms needn't all be bonded.", "host_band_edges_on_r²SCAN+rVV10's_structure_with_the_mean_potentials_aligned": {"r²SCAN+rVV10": {"valence_band_top_eV": 0.0, "conduction_band_bottom_eV": 0.13}, "HSE06": {"valence_band_top_eV": -0.16, "conduction_band_bottom_eV": 0.26}}, "host_static_permittivity_in_HSE06_principal_values": [14.7, 14.7, 14.7], "r²SCAN+rVV10": {"moments_and_shares": "within VASP's atomic spheres", "nearest_atoms_of_the_replaced_atom_Å": {"In": [2.63, 2.63, 2.64, 2.64]}, "by_charge": {"0": {"no_atom_moved_in_this_functional": true, "nearest_atoms_Å": {"In": [2.57, 2.57, 2.6, 2.6]}, "guest_off_its_site_Å": 0.0, "largest_move_of_a_host_atom_Å": 0.07, "the_cell's_moment_μB": 1, "moment_on_the_guest_μB": 0.08, "highest_filled_orbital": {"eV": 0.0, "percent_on_the_guest": 7}, "lowest_empty_orbital": {"eV": 0.14, "percent_on_the_guest": 11}}, "-1": {"no_atom_moved_in_this_functional": true, "nearest_atoms_Å": {"In": [2.56, 2.57, 2.57, 2.57]}, "guest_off_its_site_Å": 0.02, "largest_move_of_a_host_atom_Å": 0.08, "the_cell's_moment_μB": 0, "highest_filled_orbital": {"eV": 0.07, "percent_on_the_guest": 10}, "lowest_empty_orbital": {"eV": 1.6, "percent_on_the_guest": 1}}}}, "HSE06": {"moments_and_shares": "Hirshfeld's and Voronoi's, in our DFT code", "nearest_atoms_of_the_replaced_atom_Å": {"In": [2.63, 2.63, 2.64, 2.64]}, "by_charge": {"0": {"nearest_atoms_Å": {"In": [2.58, 2.58, 2.63, 2.63]}, "guest_off_its_site_Å": 0.01, "largest_move_of_a_host_atom_Å": 0.05, "the_cell's_moment_μB": 1, "moment_on_the_guest_μB": 0.18, "highest_filled_orbital": {"eV": -0.07, "percent_on_the_guest": 7}, "lowest_empty_orbital": {"eV": 0.32, "percent_on_the_guest": 16}}, "-1": {"no_atom_moved_in_this_functional": true, "nearest_atoms_Å": {"In": [2.56, 2.57, 2.57, 2.57]}, "guest_off_its_site_Å": 0.02, "largest_move_of_a_host_atom_Å": 0.08, "the_cell's_moment_μB": 0, "highest_filled_orbital": {"eV": 0.01, "percent_on_the_guest": 10}, "lowest_empty_orbital": {"eV": 2.0, "percent_on_the_guest": 1}}}}, "DD-RSH-CAM": {"moments_and_shares": "Hirshfeld's and Voronoi's, in our DFT code", "nearest_atoms_of_the_replaced_atom_Å": {"In": [2.63, 2.63, 2.64, 2.64]}, "by_charge": {"+1": {"is_settled": false, "nearest_atoms_Å": {"In": [2.58, 2.58, 2.66, 2.66]}, "guest_off_its_site_Å": 0.02, "largest_move_of_a_host_atom_Å": 0.08, "the_cell's_moment_μB": 0, "highest_filled_orbital": {"eV": -0.35, "percent_on_the_guest": 15}, "lowest_empty_orbital": {"eV": 0.32, "percent_on_the_guest": 13}}, "0": {"nearest_atoms_Å": {"In": [2.58, 2.58, 2.63, 2.63]}, "guest_off_its_site_Å": 0.01, "largest_move_of_a_host_atom_Å": 0.04, "the_cell's_moment_μB": 1, "moment_on_the_guest_μB": 0.17, "highest_filled_orbital": {"eV": -0.05, "percent_on_the_guest": 8}, "lowest_empty_orbital": {"eV": 0.42, "percent_on_the_guest": 16}}, "-1": {"no_atom_moved_in_this_functional": true, "nearest_atoms_Å": {"In": [2.56, 2.57, 2.57, 2.57]}, "guest_off_its_site_Å": 0.02, "largest_move_of_a_host_atom_Å": 0.08, "the_cell's_moment_μB": 0, "highest_filled_orbital": {"eV": 0.03, "percent_on_the_guest": 10}, "lowest_empty_orbital": {"eV": 2.08, "percent_on_the_guest": 1}}}}}, "structure": {"host": {"relaxed_in": "r²SCAN+rVV10", "relaxed_by": "our DFT code", "cell": {"a": 6.082}, "sites": [["In", "4a", 0, 0, 0], ["As", "4c", 0.25, 0.25, 0.25]], "starting_structure": "a measured one from the Crystallography Open Database"}, "defect_in_r²SCAN+rVV10": {"supercell_vectors_Å": [[9.123, 0.0, -9.123], [0.0, 9.123, -9.123], [9.123, 9.123, 0.0]], "the_16_nearest_atoms_from_the_guest_by_charge_Å": {"0": [["In", -1.48, -1.49, -1.48], ["In", 1.48, -1.49, 1.48], ["In", 1.49, 1.52, -1.49], ["In", -1.5, 1.52, 1.49], ["As", 3.03, -0.03, 3.03], ["As", -3.03, -0.03, -3.03], ["As", -0.01, 3.03, 3.04], ["As", 3.04, 0.0, -3.04], ["As", -3.04, 0.0, 3.04], ["As", 3.04, 3.04, -0.02], ["As", -3.04, 3.04, 0.01], ["As", 0.01, 3.04, -3.04], ["As", -3.04, -3.05, -0.01], ["As", 0.01, -3.05, 3.04], ["As", -0.01, -3.05, -3.04], ["As", 3.05, -3.05, 0.01]], "-1": [["In", -1.5, 1.46, 1.49], ["In", -1.47, -1.5, -1.47], ["In", 1.49, 1.46, -1.49], ["In", 1.47, -1.5, 1.47], ["As", -0.02, 3.01, 3.03], ["As", 3.04, 3.02, -0.03], ["As", -3.04, 3.02, 0.01], ["As", 3.03, -0.05, 3.03], ["As", 0.02, 3.02, -3.04], ["As", -3.03, -0.04, -3.03], ["As", 3.04, -0.01, -3.05], ["As", 0.01, -3.06, 3.04], ["As", -3.04, -3.06, -0.01], ["As", -3.05, -0.01, 3.05], ["As", 3.04, -3.06, 0.01], ["As", -0.01, -3.06, -3.04]]}}}, "notes": {"on all the methods": ["Charges from +1 to −1 were calculated, in a supercell of 54 atoms whose images lie 12.9 Å apart. There, at one mean-value k-point, away from Γ, VASP relaxed 21 defect structures with PBEsol, and then, with r²SCAN+rVV10, the best at each charge that the defect held. A relaxation stops, often at its first step in the second functional, once it is predicted to gain under 4 meV more in the first or 8 meV in the second (16 after its first step), and that gain is counted. One that runs out of steps may have up to 50 meV left. The size correction (after Kumagai and Oba) uses a static permittivity of 14.7, from our DFT code's perturbation theory with HSE06. Of the structures in PBEsol, 12 began from random distortions, at charges of +1, 0 and −1. Where PBEsol left other forms near the best there, the lowest few were relaxed in r²SCAN+rVV10 too. That stage found no clearly lower state that is counted.", "Only the nearest neighbours are listed, so longer bonds may be left out.", "Every value leaves out spin–orbit coupling, which in r²SCAN+rVV10 narrows the host's gap by 0.11 eV (80%).", "The host was relaxed with its symmetry kept. On a coarser k-mesh that both codes took, VASP's gap with the supercell's PAW files differs from our DFT code's in HSE06 by −0.006 eV (−1.5%), and in DD-RSH-CAM by −0.042 eV (−7.8%). The conduction-band bottom is set by our DFT code's gap, so depths below it from VASP's cells would change by as much against VASP's own.", "DD-RSH-CAM's share of exact exchange comes from the electronic permittivity in HSE06, since r²SCAN nearly closes the gap, and wasn't made self-consistent. Fitted to the screening in the random-phase approximation on r²SCAN's bands, its inverse range is 1.17 Å⁻¹.", "Spin–orbit coupling closes the host's gap in r²SCAN, or nearly does, and may invert its bands, so that gap's change may understate how far the edges move.", "The search can still miss a lower structure. In 91 settled defects of a random sample, twelve further random starting structures at each charge that they held lowered the least energy at some Fermi level by over 0.1 eV in 11, in r²SCAN's first supercell. The median of those falls was 0.4 eV (17% of the gap), and the largest 1.9 eV. Counting unstable charges too, 27 of 424 states fell by over 0.1 eV. This record's values include no such further random structures.", "To scale any error here, 0.1 eV is 23% of this crystal's gap in HSE06. The tests and other runs of ours that the methods' notes cite mostly used earlier builds of the programs."], "on r²SCAN+rVV10": ["Aligned by the mean electrostatic potential, HSE06's valence-band top lies 0.16 eV below r²SCAN+rVV10's, and its conduction-band bottom 0.14 eV above r²SCAN+rVV10's, whose gap is 0.13 eV with the supercell's settings. Unless it is said below, a deep level stays put while those edges move, so its depth changes by that edge's shift.", "With r²SCAN+rVV10, VASP also relaxed the states that are stable or nearly so in a larger supercell, of 128 atoms whose images lie 17.2 Å apart, and corrected them likewise. That changed their energies by +0.05 eV at +1, +0.05 eV at 0 and −0.01 eV at −1. In that cell they and the perfect crystal were last relaxed with four k-points in place of one, which by itself changed their energies by up to 0.01 eV, except that a state with a trapped or a widely spread carrier kept one, and takes that change from a state without it. The results include those changes, while the structures are the first cell's. Any other charge takes the change of the nearest one that was repeated. Counting from the valence-band top, the first cell alone gave (0/−1) at 0.18 eV.", "At a charge of 0 the hole has a wide orbital made of the band's own states, so that hole's energy is counted from the valence-band top, and moves with it from r²SCAN to HSE06.", "At a charge of −1, it has 4 In at 2.57 Å, where As had 4 In at 2.63 Å. At a charge of 0, with one unpaired electron, it has 4 In at 2.57 to 2.60 Å, where As had 4 In at 2.63 Å.", "These further numbers aren't settled. At a charge of 0 the search for a trapped hole found one that is bound by 0.01 eV, but only 24% of it lies on its leading atom.", "With the Fermi level at the valence-band top, the formation energy is 0.97 eV at a charge of +1. By these runs that charge is never stable, and in a larger cell the defect may not keep it.", "The level (0/−1) is probably shallow, since nearly all of its depth is the correction for the cell's size.", "The chemical potentials rest on energies at 0 K in r²SCAN+rVV10, by our DFT code, of the elements, the host and any competing phases, each relaxed within its symmetry and searched for lower magnetic states in small cells. Those phases were picked from lists of known and predicted crystals by earlier calculations and learned potentials' estimates, so one may have been missed. Unmeasured cells that seem to be only the host with a little of the guest weren't counted."], "on HSE06": ["Our DFT code then relaxed the perfect cell and four of the defect's structures in HSE06, on the same lattice but without dispersion forces. The perfect cell's atoms hardly moved. The valence-band top is the perfect cell's highest level, moved by HSE06's step from its k-point to the true top, and the gap of 0.4 eV is HSE06's by our DFT code.", "A carrier that is widely spread in r²SCAN isn't shown to be localised in the hybrid. In so small a cell such a hole's exchange with itself and the size correction tend to make its level too deep, and it may really be shallow.", "At each structure's end our DFT code searched for a lower electronic state, with the net spin free. The atoms were held in that search, so it can miss a state that is lower only once they have moved. For the states that count it found none more than 0.03 eV lower.", "With r²SCAN+rVV10, VASP also relaxed the states that are stable or nearly so in a larger supercell, of 128 atoms whose images lie 17.2 Å apart, and corrected them likewise. That changed their energies by +0.05 eV at +1, +0.05 eV at 0 and −0.01 eV at −1. In that cell they and the perfect crystal were last relaxed with four k-points in place of one, which by itself changed their energies by up to 0.01 eV, except that a state with a trapped or a widely spread carrier kept one, and takes that change from a state without it. HSE06 wasn't run in that cell, and its energies at those charges are given the same changes. Any other charge takes the change of the nearest one that was repeated.", "As the Fermi level rises through the gap, the defect's charge goes from 0 to −1. (0/−1) lies 0.18 eV above the valence-band top and 0.25 eV below the conduction-band bottom. No positive state was found to be stable in the gap (though the crossing (+1/0) lies only 0.02 eV inside the valence band).", "Counting from the valence-band top, the study from r²SCAN+rVV10's energies, in the same gap, has (0/−1) at 0.12 eV.", "At a charge of −1, it has 4 In at 2.57 Å, where As had 4 In at 2.63 Å. At a charge of 0, with one unpaired electron and 38% of the atoms' spin on one Ge and two As, it has 4 In at 2.58 to 2.63 Å, where As had 4 In at 2.63 Å.", "The defect's own relaxation in HSE06 gained 0.02 eV at +1, 0.02 eV at 0 and 0.00 eV at −1.", "The following capture's numbers are only for information, and aren't settled, since a carrier has a wide orbital, which so small a cell confines. At a charge of 0 the defect can capture an electron from the conduction-band bottom, which frees 0.25 eV. The atoms then move, by 1.5 amu^½ Å in mass-weighted distance, and give 0.11 eV to phonons, so the emission peaks at 0.14 eV. Of that relaxation, 0.03 eV is the correction for the cell's size, mostly for the ions' polarisation beyond it. The motion and its forces are only those within the cell. They relax too little within the cell for the phonons' energy to be told from noise, but by a classical estimate the band is 0.17 eV wide at half its height at 300 K. As it came, that energy is 22 meV, for a Huang–Rhys factor of 4.7, which is only for information. The two states' parabolas cross 0.05 eV up, which is the classical barrier to capture without light. Any error in HSE06's gap passes into these energies."], "on DD-RSH-CAM": ["Our DFT code then relaxed the perfect cell and four of the defect's structures in DD-RSH-CAM, on the same lattice but without dispersion forces. The perfect cell's atoms hardly moved. The valence-band top is the perfect cell's highest level, moved by DD-RSH-CAM's step from its k-point to the true top, and the gap of 0.5 eV is DD-RSH-CAM's by our DFT code. DD-RSH-CAM's share of exact exchange falls from 100% at short range to 8% at long range, which is the inverse of the crystal's electronic permittivity, and is half way between at 0.4 Å.", "A carrier is widely spread in the hybrid. In so small a cell such a hole's exchange with itself and the size correction tend to make its level too deep, and it may really be shallow. The levels beside a charge of +1 aren't settled.", "A charge of +1 isn't counted, since its last carriers are probably the band's own, which only so small a cell holds near the defect.", "At each structure's end our DFT code searched for a lower electronic state, with the net spin free. The atoms were held in that search, so it can miss a state that is lower only once they have moved. For the states that count it found none more than 0.03 eV lower.", "With r²SCAN+rVV10, VASP also relaxed the states that are stable or nearly so in a larger supercell, of 128 atoms whose images lie 17.2 Å apart, and corrected them likewise. That changed their energies by +0.05 eV at +1, +0.05 eV at 0 and −0.01 eV at −1. In that cell they and the perfect crystal were last relaxed with four k-points in place of one, which by itself changed their energies by up to 0.01 eV, except that a state with a trapped or a widely spread carrier kept one, and takes that change from a state without it. DD-RSH-CAM wasn't run in that cell, and its energies at those charges are given the same changes. Any other charge takes the change of the nearest one that was repeated.", "As the Fermi level rises through the gap, the defect's charge seems to go from +1 to 0, then −1. (+1/0) isn't settled, and came out 0.06 eV above the valence-band top and 0.48 eV below the conduction-band bottom. (0/−1) lies 0.25 eV above the valence-band top and 0.29 eV below the conduction-band bottom.", "Counting from the valence-band top, the study from r²SCAN+rVV10's energies, in HSE06's gap of 0.4 eV, has (0/−1) at 0.12 eV. That puts (0/−1) 0.31 eV below HSE06's conduction-band bottom.", "At a charge of −1, it has 4 In at 2.57 Å, where As had 4 In at 2.63 Å. At a charge of 0, with one unpaired electron and 36% of the atoms' spin on one Ge and two As, it has 4 In at 2.58 to 2.63 Å, where As had 4 In at 2.63 Å. At a charge of +1, it has 4 In at 2.58 to 2.66 Å, where As had 4 In at 2.63 Å.", "The defect's own relaxation in DD-RSH-CAM gained 0.02 eV at +1, 0.02 eV at 0 and 0.00 eV at −1. At a charge of +1 a carrier has a wide orbital, which in so small a cell gains up to 0.14 eV too much by exchange with itself, so it may be bound that much less.", "The following capture's numbers are only for information, and aren't settled, since a carrier has a wide orbital, which so small a cell confines. At a charge of 0 the defect can capture an electron from the conduction-band bottom, which frees 0.29 eV. The atoms then move, by 1.5 amu^½ Å in mass-weighted distance, and give 0.10 eV to phonons, so the emission peaks at 0.19 eV. Of that relaxation, 0.03 eV is the correction for the cell's size, mostly for the ions' polarisation beyond it. The motion and its forces are only those within the cell. They relax too little within the cell for the phonons' energy to be told from noise, but by a classical estimate the band is 0.17 eV wide at half its height at 300 K. As it came, that energy is 22 meV, for a Huang–Rhys factor of 4.4, which is only for information. The two states' parabolas cross 0.09 eV up, which is the classical barrier to capture without light. Any error in DD-RSH-CAM's gap passes into these energies."]}, "run_times": ["HSE06 single point, with a search for lower states, in our DFT code (54 atoms): 255 s on 8 vCPUs (AMD EPYC).", "HSE06 relaxation, with a search for lower states, in our DFT code (54 atoms): 146 s on 8 vCPUs (AMD EPYC).", "HSE06 band edges of the host in our DFT code (2 atoms): 5 s on 16 vCPUs (AMD EPYC).", "HSE06 relaxation, with a search for lower states, in our DFT code, 4 runs (54 atoms): 13 to 45 s each on one H200.", "DD-RSH-CAM single point, with a search for lower states, in our DFT code (54 atoms): 230 s on 8 vCPUs (AMD EPYC).", "DD-RSH-CAM relaxation, with a search for lower states, in our DFT code (54 atoms): 110 s on 8 vCPUs (AMD EPYC).", "DD-RSH-CAM band edges of the host in our DFT code (2 atoms): 8 s on 16 vCPUs (AMD EPYC).", "DD-RSH-CAM relaxation, with a search for lower states, in our DFT code, 4 runs (54 atoms): 16 to 30 s each on one H200.", "HSE06 single point, with a search for lower states, in our DFT code (54 atoms): 9 s on one H200.", "DD-RSH-CAM single point, with a search for lower states, in our DFT code (54 atoms): 17 s on one H200.", "HSE06 single point of a reference in our DFT code, 2 runs (2 atoms): 16 to 28 s each on 8 vCPUs (AMD EPYC).", "r²SCAN+rVV10 single point, with a search for lower states, in our DFT code, 3 runs (54 atoms): 39 to 74 s each on 8 vCPUs (AMD EPYC).", "r²SCAN+rVV10 single point of a reference in our DFT code, 2 runs (2 atoms): 8 s each on 8 vCPUs (Intel Xeon)."]}